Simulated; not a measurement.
{"formula": "Sr2Pd6InGe", "space_group": "C2/m", "property": "relaxed structure and formation energy", "method": {"name": "r²SCAN", "program": "dft", "known_error": "On alloys and other crystals with few anions or none in our tests, it missed measured formation enthalpies by 0.05 eV per atom and volumes by 1.5% on average. Its competing phases and elements may have used any of our builds. Put on one zero, their energies agreed within 0.13 meV per atom in nine of ten, but about one magnetic run in fifty ended in another state."}, "notes": ["A learned potential took the relaxation's first steps, and DFT finished it. No distortion of lower symmetry was looked for, except any that an order of spins or orbitals brings, so the crystal may be unstable against one.", "The hull is built from a list of measured and predicted phases of these elements, in the same method. Most of those were relaxed by a learned potential and then loosely by DFT, which in a few left the potential's cell as it was.", "In our tests the cohesive energies of 22 transition metals missed by 0.4 eV per atom on average, and a compound carries its elements' errors in proportion.", "The states at the Fermi level are averaged over about 0.1 eV.", "A label such as Pd1 counts that element's sites, in the structure's order.", "Our list of phases has no other structure of this formula, so none was compared."], "structure": {"cell": {"a": 12.078, "b": 5.615, "c": 8.538, "beta": 131.12}, "sites": [["Sr", "4i", 0.2512, 0, 0.7878], ["Pd", "4i", 0.2516, 0, 0.3958], ["Pd", "8j", 0.0145, 0.2475, 0.2797], ["In", "2a", 0, 0, 0], ["Ge", "2d", 0, 0.5, 0.5]], "relaxed_in": "r²SCAN", "before_relaxation": {"source": "a calculated one from the Alexandria database", "space_group": "C2/m", "cell": {"a": 12.126, "b": 5.692, "c": 8.607, "beta": 131.24}, "sites": [["Sr", "4i", 0.253, 0, 0.7862], ["Pd", "4i", 0.2518, 0, 0.3999], ["Pd", "8j", 0.0103, 0.2471, 0.2762], ["In", "2a", 0, 0, 0], ["Ge", "2d", 0, 0.5, 0.5]]}}, "values": {"formation_energy_eV_per_atom": -0.602, "energy_above_hull_meV_per_atom": 79, "cohesive_energy_eV_per_atom": 4.05, "band_gap_eV": 0.0, "states_at_fermi_level_per_eV_per_atom": 0.31, "unenhanced_sommerfeld_coefficient_mJ_per_K2_per_mol_of_atoms": 0.74, "density_g_per_cm3": 7.62, "volume_Å3_per_atom": 21.81, "magnetic_order": "none", "dimensions_of_bonding": 3, "is_polar": false, "nearest_neighbours_Å": {"Pd–Ge": 2.45, "Pd–In": 2.67, "Sr–Pd": 3.18}, "neighbours": {"Sr": "11 Pd at 3.18 to 3.55 Å and 2 In at 3.61 Å", "Pd1": "1 Ge at 2.51 Å, 1 In at 2.67 Å, 4 Pd (2 at 2.71 and 2 at 2.72 Å) and 3 Sr (2 at 3.20 and 1 at 3.35 Å) [2 more Pd at 3.34 Å]", "Pd2": "1 Ge at 2.45 Å, 1 In at 2.67 Å, 4 Pd at 2.71 to 2.84 Å and 4 Sr at 3.18 to 3.55 Å", "In": "6 Pd at 2.67 Å and 4 Sr at 3.61 Å", "Ge": "6 Pd (4 at 2.45 and 2 at 2.51 Å)"}, "shortest_distances_of_other_pairs_Å": {"Sr–Ge": 3.65}, "lowest_mixture_of_other_formulas": [{"formula": "SrPd3Ge", "space_group": "I4_1md", "share_of_atoms": 0.5, "formation_energy_eV_per_atom": -0.696, "structure_is_by_analogy": true}, {"formula": "SrPd2", "space_group": "Fd-3m", "share_of_atoms": 0.2, "formation_energy_eV_per_atom": -0.661, "structure_is_from": "the Materials Project"}, {"formula": "SrPd3In2", "space_group": "P6mm", "share_of_atoms": 0.2, "formation_energy_eV_per_atom": -0.719, "structure_is_from": "our own calculations"}, {"formula": "Pd2In", "space_group": "Pnma", "share_of_atoms": 0.1, "formation_energy_eV_per_atom": -0.566, "structure_is_from": "the Materials Project"}], "energy_above_that_mixture_meV_per_atom": 79}, "notes_on_the_results": {"notes": ["The formation energy is relative to fcc Sr (ferromagnetic in r²SCAN, unlike the real metal; the moments lower that metal by about 8 meV per Sr atom), fcc Pd (ferromagnetic in r²SCAN, unlike the real metal; the moments lower that metal by about 10 meV per Pd atom), tetragonal In and diamond Ge.", "No lower state came from starting with parallel spins."]}, "run_times": {"relaxation_and_ground_state": ["The learned potential PET-MAD, first guess at the structure, which DFT may not use (10 atoms): 11 s on 4 vCPUs (Intel Xeon).", "r²SCAN single point, 2 runs (10 atoms): 15 s (45 k-points, spin-polarised) and 16 s (160 k-points, light settings) on 4 vCPUs (Intel Xeon).", "r²SCAN single point, 3 runs (10 atoms): from 7 s (160 k-points, spin-polarised, light settings) to 15 s (486 k-points) on 16 vCPUs (AMD EPYC), summing to 34 s.", "r²SCAN relaxation (10 atoms, 180 k-points, 5 steps): 13 s on 16 vCPUs (AMD EPYC).", "r²SCAN single point with band energies (10 atoms, 245 k-points, bands at 300 k-points): 22 s on 16 vCPUs (AMD EPYC).", "Together these used 21 vCPU-minutes."]}}